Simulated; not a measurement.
{"formula": "MgZrN2", "space_group": "R-3m", "property": "point defect", "of": {"defect": "O on N's site"}, "method": {"name": "r²SCAN supercell at one k-point, searched from several starting structures in PBEsol, relaxed in VASP, given its energies by single points in our DFT code, corrected for its size, and set against HSE06's band edges", "program": "VASP 6.6.1 for the supercells' structures, with our DFT code for their energies, our DFT code for the band edges and the permittivity, and pydefect 0.10.1 for the correction", "known_error": "Twenty donors' levels were 0.15 eV from measured ones on average, but the seven deeper than 0.1 eV were 0.4 off and the worst 1.4; formation energies were 0.5 eV off for Schottky and Frenkel pairs, nearly all in halides, and a like calculation of neutral oxygen vacancies was 0.8 eV off. All those tests but the oxygen vacancies' had VASP's energies for the supercells, and not our DFT code's. The cells weren't relaxed again in our DFT code, which would usually change the energies only slightly."}, "notes": ["Charges from +1 to −1 were calculated, in a supercell of 60 atoms whose images lie 9.6 Å apart. There, at one mean-value k-point, away from Γ, VASP relaxed ten defect structures with PBEsol, and then, with r²SCAN, the best at each charge that the defect held. A relaxation stops, often at its first step in the second functional, once it is predicted to gain under 4 meV more in the first or 8 meV in the second, and that gain is counted. One that runs out of steps may have up to 50 meV left. The size correction (after Kumagai and Oba) uses a static permittivity of 24 to 62 by axis.", "Only the nearest neighbours are listed, so longer bonds may be left out.", "The remaining notes are on the crystal's structure and ground state.", "The gap in r²SCAN is typically 20 to 30% too narrow, by our tests."], "caution": "Some of these results are doubtful; see the notes after them.", "structure": {"cell": {"a": 3.214, "c": 15.383}, "sites": [["Mg", "3a", 0, 0, 0], ["Zr", "3b", 0, 0, 0.5], ["N", "6c", 0, 0, 0.2461]], "relaxed_in": "r²SCAN", "starting_structure": "a calculated one from the Alexandria database"}, "values": {"host_band_gap_eV": 2.04, "stable_charges": [1, 0], "further_charges_may_be_stable": true, "transition_levels": [{"charges": "+1/0", "above_valence_band_eV": 2.04, "below_conduction_band_eV": 0.0, "kind": "shallow donor"}], "formation_energy_with_fermi_level_at_valence_band_top_eV": {"+1": -1.21, "0": 0.83}, "formation_energy_with_fermi_level_in_mid_gap_eV": -0.19, "growth_for_these_energies": {"favours_the_defect": "most", "chemical_potentials_from_elements_at_0_K_eV": {"O": -4.64, "N": -1.03}, "in_equilibrium_with": ["solid MgO from the Materials Project", "solid MgZr₃N₄ from our own calculations"]}}, "ground_state": {"method": "r²SCAN", "program": "our DFT code", "energy_above_hull_meV_per_atom": 11, "magnetic_order": "none"}, "notes_on_the_results": {"notes": ["Aligned by the mean electrostatic potential, HSE06's valence-band top lies 0.51 eV below r²SCAN's, and its conduction-band bottom 0.08 eV above r²SCAN's, whose gap is 1.45 eV with the supercell's settings. Unless it is said below, a deep level stays put while those edges move, so its depth changes by that edge's shift.", "The formation energies and levels are from single points in our DFT code with r²SCAN, at the same k-point, on the structures that VASP relaxed: the perfect cell's and the defect's at a charge of +1. The elements' energies are our DFT code's too, as the chemical potentials are. The structures, the spins, the orbitals that decide which states count and the band masses are VASP's. So are r²SCAN's own gap and band edges above.", "The level (+1/0) is shallow: no deeper state of its electron was found by a search that began in PBEsol, and a hydrogen-like model with a calculated band mass of 0.38 free-electron masses binds it by under 0.01 eV.", "At a charge of +1, it has 3 Mg at 2.29 Å and 3 Zr at 2.32 Å, where N had 3 Zr at 2.22 Å and 3 Mg at 2.29 Å.", "At a charge of −1 the extra electrons spread widely from each of the search's usual starting structures that settled in PBEsol, whose conduction band lies too low. So four distorted starting structures were relaxed again at a k-point where that band lies 0.19 eV higher. None gave a settled structure with those electrons localised in the gap. A DX centre isn't ruled out.", "N₂ and O₂ are taken as no richer than at 1000 K and 1 bar, and all else is at 0 K. With the Fermi level less than 1.21 eV above the valence-band top its energy is below zero, so it would form until it had pushed the Fermi level back.", "The remaining notes are on the crystal's structure and ground state.", "The crystal lies 11 meV per atom above another structure of this formula, one from the Materials Project in space group I4_1/amd."]}, "run_times": {"this_property": ["Our DFT code, r²SCAN single point (4 atoms, 196 k-points): 5 s on 4 vCPUs (AMD EPYC).", "Our DFT code, HSE06 single point with band energies (4 atoms, 432 k-points, bands at 2 k-points): 21 s on 16 vCPUs (AMD EPYC).", "Our DFT code, r²SCAN single point with band energies (4 atoms, 500 k-points, bands at 4 k-points): 5 s on 4 vCPUs (AMD EPYC).", "Our DFT code, r²SCAN DFPT Γ-point phonons, permittivity and Born charges with their ground state (4 atoms, 338 k-points, further k-points of its own for the field's response): 26 s on 4 vCPUs (AMD EPYC).", "pydefect, finite-size charge corrections, 9 runs: 2 s each on 4 vCPUs (Intel Xeon), summing to 18 s.", "Our DFT code, r²SCAN single point, 2 runs (60 atoms, 1 k-point): 25 s (charged cell) and 27 s on 4 vCPUs (Intel Xeon).", "Its runs, timed or not, include those on the perfect crystal, and any on an element, but not those behind its hull of competing phases."]}}